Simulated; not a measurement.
{"material": "amorphous SiO₂/largely crystalline HfO₂ with an oxide layer of 50% Nd and 50% Sc", "family": "dipole layers between amorphous silica and largely crystalline hafnia", "design": {"dopant": "Sc", "codopant": "Nd", "share": 50}, "added_cations_1e14_per_cm2": {"Nd": 3.63, "Sc": 3.63}, "method": "Learned potentials made this structure. NEP89 quenched the two films, and PET-MAD relaxed them, and then, with every mass set to 25 u, melted the middle of the stack at 5000 K, held it at 3200 K for 4.5 ps, cooled it to 1400 K in 9 ps and then to 100 K, and relaxed it. r²SCAN in our DFT code at 500 eV (PAW, Γ point, dipole correction) then relaxed it for up to 12 steps, towards 0.12 eV/Å. Atoms tagged 0 stayed where the potentials put them, and those tagged 2 moved as one body. The undoped stacks' and crystalline oxides' values were calculated beforehand in our DFT code, with the same PAW files. A threshold shift is the vacuum step of a blank, which is the same stack with a layer of HfO₂, less this stack's. The learned potential is poor for open 4f shells, so it melted La in place of Nd, and only the DFT relaxation tells the two apart. There Nd is trivalent, with its 4f electrons held in the core, so their levels are left out of the gap.", "check_against_measurements": "This method missed its check: for six elements, differences between mean shifts were 0.32 V off, where 0.25 was allowed and predicting no change gives 0.44. That supports a large change's direction, and not its size. The other quantities are unchecked. No measured shift was compared for Nd. Measured with Sc alone, in other stacks: −0.05 V for a whole film of its oxide, with fixed charge taken out (Adachi et al., ECS Transactions 11(4), 157, 2007).", "limits": "There is no silicon channel, gate metal or fixed charge, and the layer was put at the interface by hand. The potentials have no explicit long-range electrostatics. PET-MAD's energies favour large dipoles more than r²SCAN's do, so it probably exaggerates differences between layers. The slab's free faces can set its gap. The melt's height is fixed by an assumed volume for each oxide, which the added thickness mostly repeats.", "note": "This is one small glass. Its step scatters from glass to glass by 0.6 to 1.2 V, depending on the layer, so only the mean of many is a prediction. A state's shares are as our DFT code divides it among the atoms, and another division would give other shares.", "caution": "Some of these results are doubtful; see the notes after them.", "zero_of_the_shifts": "The blank only adds HfO₂ to HfO₂, which should shift nothing, yet its vacuum step lies 0.26 ± 0.05 V from that of the stack with no layer, for an unknown cause. So the zero of these shifts is unsure by about that much, and those from the blank were mostly more negative than the measured ones.", "threshold_shift_of_all_cells_V": {"mean": -0.433, "standard_error": 0.063, "cells": 128, "mean_from_the_stack_with_no_layer": -0.168}, "r2SCAN": {"vacuum_step_hafnia_less_silica_eV": -1.275, "slab_gap_eV": 4.356, "highest_filled_state_shares": {"Si": 0.01, "O": 0.94, "Hf": 0.03, "Nd": 0.01, "Sc": 0.02}, "lowest_empty_state_shares": {"Si": 0.01, "O": 0.32, "Hf": 0.08, "Nd": 0.13, "Sc": 0.47}, "threshold_shift_V": -0.269, "largest_force_left_eV_per_angstrom": 0.531, "dopants": {"Nd": {"effective_coordination_number": 5.19, "oxygen_bond_angstrom": 2.399, "share_of_its_oxygens_on_Si": 0.63, "share_of_its_oxygens_on_Hf": 0.42}, "Sc": {"effective_coordination_number": 5.73, "oxygen_bond_angstrom": 2.121, "share_of_its_oxygens_on_Si": 0.47, "share_of_its_oxygens_on_Hf": 0.47}}, "Si_O_Si_bridges": 41, "oxygens_on_one_Si": 14, "O_O_bonds": 0}, "structure_from_the_learned_potentials": {"cell_angstrom": [10.5, 10.5, 29.0], "elements": "Si O Si Si Si O O O O Si O O Si O O O O O Si O O Si O O Si Si O Si O Si O O O O Si O O Si O Si O O O Si Si O Si Si Si O Si O O O Si O O O O O O O O Si O O O O O Si O O Hf O Hf O O O O O O Hf O O O Hf Hf O Hf O O Hf Hf Hf O O Hf O Hf O O Hf Hf Hf O Hf O O O Hf O O Hf Hf Hf O O O O O O Hf O O Hf O O O O O O O O O O Hf O O Hf Hf O O O O Nd O Nd O O O O O Nd O O O Sc Sc O Sc O Nd Sc O", "tags": "00001001110001000001110011011001110110111000011011000011100110111100100022121212221221212222211121112112212222112212212112211122222111111211111111111111111111111111", "positions_angstrom": [[8.664, 9.329, 6.258], [10.185, 8.838, 6.198], [7.684, 6.596, 6.112], [7.259, 2.282, 8.537], [9.886, 10.33, 13.133], [2.057, 10.131, 6.179], [5.978, 1.662, 7.744], [2.405, 5.924, 11.334], [4.541, 7.085, 12.335], [2.72, 2.313, 9.162], [9.453, 3.037, 5.265], [3.985, 9.291, 7.655], [4.941, 5.082, 6.285], [9.993, 10.015, 9.6], [10.035, 4.465, 7.514], [1.264, 8.725, 8.243], [8.048, 9.364, 7.778], [1.68, 3.224, 8.311], [7.469, 8.053, 8.578], [3.421, 0.043, 12.355], [3.663, 7.386, 9.695], [2.047, 0.395, 11.517], [6.226, 5.941, 5.768], [8.746, 0.332, 5.648], [5.173, 4.327, 9.23], [3.9, 6.44, 11.012], [8.416, 2.32, 7.422], [8.52, 10.245, 10.259], [4.054, 3.179, 9.382], [5.539, 1.998, 6.198], [4.389, 0.881, 5.927], [10.113, 8.8, 13.645], [0.35, 7.519, 10.399], [7.784, 1.099, 9.64], [3.386, 0.126, 6.969], [0.032, 5.908, 12.449], [0.45, 4.958, 9.939], [2.026, 5.938, 6.132], [8.861, 10.446, 11.853], [4.983, 10.488, 11.576], [6.686, 3.653, 9.211], [6.88, 1.986, 5.275], [7.811, 8.13, 5.51], [4.512, 8.522, 8.956], [0.859, 4.606, 8.428], [2.186, 1.746, 10.61], [7.032, 5.187, 14.751], [1.22, 8.806, 6.622], [0.803, 6.09, 11.063], [4.959, 5.254, 10.553], [9.922, 4.499, 5.885], [8.8, 5.603, 5.489], [1.813, 5.718, 7.733], [5.887, 7.891, 8.437], [1.854, 3.64, 15.372], [7.546, 6.542, 13.933], [5.339, 1.552, 11.662], [4.932, 5.23, 7.888], [3.539, 5.602, 5.666], [1.849, 9.614, 10.586], [5.42, 5.308, 14.8], [0.9, 5.006, 5.368], [4.78, 9.713, 10.126], [0.69, 8.932, 9.708], [7.798, 8.718, 10.069], [0.237, 4.0, 15.199], [4.967, 3.49, 5.974], [1.839, 7.519, 5.879], [2.852, 3.591, 14.101], [8.409, 1.913, 5.851], [7.998, 6.759, 7.726], [3.024, 1.074, 8.212], [6.209, 5.21, 22.21], [7.32, 3.46, 21.919], [4.347, 0.118, 19.403], [10.042, 10.458, 21.722], [10.087, 1.784, 16.939], [7.651, 1.711, 23.733], [8.624, 8.671, 19.908], [4.842, 1.707, 23.685], [10.041, 3.453, 21.717], [3.544, 10.457, 23.308], [3.359, 1.98, 19.232], [2.072, 10.456, 21.916], [7.322, 10.462, 21.92], [1.888, 8.691, 18.166], [0.957, 1.707, 22.198], [5.96, 5.31, 20.029], [0.959, 8.707, 22.201], [2.4, 8.708, 23.731], [2.399, 1.71, 23.724], [8.796, 3.457, 23.306], [0.958, 5.206, 22.2], [9.829, 3.455, 19.617], [8.627, 1.811, 19.891], [0.906, 0.456, 12.69], [6.209, 8.711, 22.208], [5.678, 10.476, 17.876], [9.769, 6.98, 19.63], [7.842, 5.168, 16.185], [4.793, 10.46, 21.725], [4.589, 7.018, 19.577], [1.822, 5.335, 18.366], [8.796, 10.46, 23.308], [7.653, 5.208, 23.735], [1.421, 1.548, 17.939], [10.094, 1.708, 23.678], [4.843, 5.209, 23.684], [2.071, 6.957, 21.917], [6.206, 1.71, 22.209], [0.653, 1.542, 19.946], [2.863, 0.006, 17.81], [3.545, 6.956, 23.309], [3.542, 3.457, 23.308], [9.734, 10.409, 19.687], [10.039, 6.956, 21.718], [4.842, 8.707, 23.681], [3.427, 5.063, 19.573], [2.4, 5.207, 23.73], [8.222, 10.482, 18.32], [5.858, 1.657, 20.016], [8.798, 6.958, 23.309], [7.652, 8.714, 23.735], [2.102, 2.15, 16.103], [4.647, 3.467, 19.652], [8.668, 5.173, 19.783], [4.791, 6.958, 21.725], [10.094, 5.205, 23.674], [4.791, 3.458, 21.726], [2.072, 3.459, 21.913], [10.094, 8.703, 23.677], [8.348, 6.995, 18.106], [0.686, 8.708, 20.029], [5.785, 6.924, 17.896], [3.407, 8.822, 19.646], [7.222, 8.649, 18.319], [0.31, 10.113, 17.879], [7.321, 6.961, 21.925], [7.221, 1.814, 18.378], [7.266, 5.243, 18.273], [0.665, 5.29, 20.105], [5.926, 8.64, 19.97], [8.46, 3.488, 17.968], [2.201, 8.519, 16.08], [9.903, 6.686, 14.358], [9.441, 0.684, 14.429], [2.828, 10.474, 14.946], [0.576, 6.933, 18.036], [7.489, 1.486, 16.31], [2.4, 4.86, 16.413], [5.987, 9.617, 12.496], [7.456, 3.72, 14.191], [5.023, 2.936, 13.481], [3.141, 6.975, 18.06], [7.62, 9.144, 16.273], [0.908, 3.539, 18.299], [6.087, 10.425, 15.834], [9.156, 0.107, 16.349], [4.99, 8.734, 15.019], [5.953, 7.924, 13.39], [5.911, 3.517, 18.101], [3.948, 6.784, 15.897], [8.942, 3.135, 15.838], [4.767, 1.12, 14.902]]}, "structure_after_r2SCAN": {"cell_angstrom": [10.5, 10.5, 29.0], "elements": "Si O Si Si Si O O O O Si O O Si O O O O O Si O O Si O O Si Si O Si O Si O O O O Si O O Si O Si O O O Si Si O Si Si Si O Si O O O Si O O O O O O O O Si O O O O O Si O O Hf O Hf O O O O O O Hf O O O Hf Hf O Hf O O Hf Hf Hf O O Hf O Hf O O Hf Hf Hf O Hf O O O Hf O O Hf Hf Hf O O O O O O Hf O O Hf O O O O O O O O O O Hf O O Hf Hf O O O O Nd O Nd O O O O O Nd O O O Sc Sc O Sc O Nd Sc O", "tags": "00001001110001000001110011011001110110111000011011000011100110111100100022121212221221212222211121112112212222112212212112211122222111111211111111111111111111111111", "positions_angstrom": [[8.664, 9.329, 6.258], [10.185, 8.838, 6.198], [7.684, 6.596, 6.112], [7.259, 2.282, 8.537], [9.804, 10.552, 12.918], [2.057, 10.131, 6.179], [5.978, 1.662, 7.744], [2.401, 6.007, 11.355], [4.542, 7.245, 12.189], [2.737, 2.338, 9.124], [9.453, 3.037, 5.265], [3.985, 9.291, 7.655], [4.941, 5.082, 6.285], [9.983, 10.027, 9.492], [10.035, 4.465, 7.514], [1.264, 8.725, 8.243], [8.048, 9.364, 7.778], [1.68, 3.224, 8.311], [7.469, 8.053, 8.578], [3.398, 0.04, 12.153], [3.622, 7.369, 9.602], [2.034, 0.417, 11.348], [6.226, 5.941, 5.768], [8.746, 0.332, 5.648], [5.182, 4.338, 9.224], [3.886, 6.487, 10.949], [8.416, 2.32, 7.422], [8.498, 10.226, 10.111], [4.064, 3.194, 9.358], [5.539, 1.998, 6.198], [4.389, 0.881, 5.927], [9.815, 9.236, 13.865], [0.29, 7.54, 10.386], [7.762, 1.089, 9.586], [3.386, 0.126, 6.969], [0.08, 6.09, 12.52], [0.472, 4.991, 9.952], [2.026, 5.938, 6.132], [8.808, 10.423, 11.681], [4.981, 10.527, 11.498], [6.695, 3.669, 9.189], [6.88, 1.986, 5.275], [7.811, 8.13, 5.51], [4.512, 8.522, 8.956], [0.859, 4.606, 8.428], [2.125, 1.798, 10.537], [6.94, 5.138, 13.962], [1.22, 8.806, 6.622], [0.786, 6.137, 11.096], [4.929, 5.263, 10.543], [9.922, 4.499, 5.885], [8.8, 5.603, 5.489], [1.813, 5.718, 7.733], [5.887, 7.891, 8.437], [1.524, 3.458, 14.56], [7.525, 6.519, 13.283], [5.292, 1.572, 11.37], [4.932, 5.23, 7.888], [3.539, 5.602, 5.666], [1.849, 9.613, 10.471], [5.338, 5.348, 14.176], [0.9, 5.006, 5.368], [4.863, 9.641, 10.128], [0.648, 8.922, 9.671], [7.802, 8.69, 10.054], [-0.064, 3.858, 14.512], [4.967, 3.49, 5.974], [1.839, 7.519, 5.879], [2.531, 3.502, 13.311], [8.409, 1.913, 5.851], [7.998, 6.759, 7.726], [3.024, 1.074, 8.212], [5.77, 5.0, 21.229], [6.882, 3.25, 20.939], [3.98, -0.13, 18.476], [9.603, 10.248, 20.741], [9.632, 1.609, 16.45], [7.212, 1.501, 22.753], [8.188, 8.48, 18.946], [4.403, 1.498, 22.705], [9.602, 3.243, 20.737], [3.106, 10.247, 22.328], [2.955, 1.731, 18.29], [1.634, 10.247, 20.936], [6.883, 10.252, 20.94], [1.475, 8.439, 17.249], [0.518, 1.497, 21.218], [5.551, 5.088, 19.065], [0.52, 8.497, 21.221], [1.961, 8.498, 22.751], [1.961, 1.5, 22.744], [8.358, 3.247, 22.326], [0.52, 4.996, 21.219], [9.412, 3.18, 18.604], [8.192, 1.558, 18.966], [0.884, 0.404, 12.514], [5.771, 8.502, 21.227], [5.331, 10.31, 16.986], [9.332, 6.775, 18.656], [7.816, 5.05, 15.348], [4.354, 10.25, 20.745], [4.178, 6.793, 18.61], [1.437, 5.137, 17.458], [8.357, 10.25, 22.328], [7.214, 4.998, 22.755], [1.074, 1.345, 17.104], [9.655, 1.498, 22.698], [4.404, 4.999, 22.704], [1.632, 6.747, 20.937], [5.767, 1.501, 21.228], [0.243, 1.323, 19.053], [2.486, -0.264, 16.861], [3.106, 6.746, 22.329], [3.104, 3.247, 22.328], [9.303, 10.21, 18.708], [9.601, 6.746, 20.737], [4.404, 8.497, 22.701], [3.023, 4.862, 18.666], [1.961, 4.997, 22.75], [7.816, 10.246, 17.33], [5.435, 1.473, 19.072], [8.36, 6.748, 22.329], [7.214, 8.504, 22.755], [1.67, 1.932, 15.25], [4.224, 3.249, 18.67], [8.263, 4.974, 18.817], [4.353, 6.748, 20.744], [9.656, 4.996, 22.694], [4.353, 3.248, 20.746], [1.633, 3.249, 20.933], [9.656, 8.493, 22.697], [7.93, 6.834, 17.138], [0.264, 8.444, 19.047], [5.374, 6.717, 16.948], [2.994, 8.593, 18.714], [6.764, 8.463, 17.35], [-0.064, 9.864, 16.935], [6.882, 6.751, 20.944], [6.802, 1.603, 17.44], [6.866, 5.042, 17.338], [0.237, 5.141, 19.132], [5.492, 8.462, 19.003], [7.986, 3.293, 17.08], [1.659, 8.138, 15.167], [9.68, 6.841, 14.378], [9.278, 1.195, 13.887], [2.575, 10.23, 14.463], [0.107, 6.688, 16.971], [7.151, 1.323, 15.411], [2.149, 4.622, 15.604], [5.944, 9.824, 12.618], [7.155, 3.644, 13.387], [4.773, 2.967, 13.094], [2.734, 6.76, 17.127], [7.209, 8.887, 15.23], [0.623, 3.324, 17.46], [5.755, 10.417, 14.872], [8.832, -0.074, 15.513], [4.508, 8.68, 14.599], [6.012, 7.96, 13.316], [5.479, 3.318, 17.119], [3.492, 6.594, 14.936], [8.681, 2.938, 14.964], [4.375, 1.197, 14.426]]}, "notes_on_the_results": {"known_limit": "Where our DFT code holds a lanthanide's 4f shell in the core, it uses pslibrary's PAW files with an added f projector. That projector was set by agreement with VASP, so a repeat in VASP isn't wholly independent. "}, "run_times": ["melt and quench of 2 cells with the learned potential PET-MAD, 64 runs (164 atoms): 2,202 to 6,378 s each on 4 vCPUs (AMD EPYC, Intel Xeon).", "r²SCAN relaxation in our DFT code, 128 runs (164 atoms): 132 to 704 s each on 16 vCPUs (AMD EPYC, Intel Xeon).", "HSE06 single point in our DFT code, 4 runs (164 atoms): 435 to 778 s each on 16 vCPUs (AMD EPYC)."]}